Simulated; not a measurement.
{"formula": "YAuSnTe3", "space_group": "Pnma", "property": "Mössbauer parameters", "of": {"nucleus": "197Au"}, "method": {"name": "r²SCAN+rVV10", "program": "dft", "known_error": "Those of linear gold(I) were 11 to 38% too small, and those of square-planar gold(III) up to 1.9 mm/s off, most of all where the measured one is near zero."}, "notes": ["Spin–orbit coupling is left out, which can move the gradients at and beside Au, Sn and Te. In our tests it moved some heavy elements' by next to nothing, and Bi's in Bi₂Se₃ by over half.", "The remaining notes are on the crystal's structure and ground state.", "Without spin–orbit coupling, a narrow gap in r²SCAN+rVV10 of a compound of Sb, Te, Hg or Tl can be too wide as well as too narrow.", "With spin–orbit coupling a gap in r²SCAN+rVV10 is usually too narrow, so it needn't be nearer the real one than the gap without."], "caution": "The crystal's structure or ground state is in some doubt; see the notes after the results.", "structure": {"cell": {"a": 11.193, "b": 4.333, "c": 14.592}, "sites": [["Y", "4c", 0.0304, 0.25, 0.2367], ["Au", "4c", 0.2619, 0.25, 0.7311], ["Sn", "4c", 0.309, 0.25, -0.0014], ["Te", "4c", 0.0439, 0.25, 0.6115], ["Te", "4c", 0.2742, 0.25, 0.3469], ["Te", "4c", 0.4211, 0.25, 0.5952]], "relaxed_in": "r²SCAN+rVV10", "starting_structure": "a calculated one from the Open Quantum Materials Database"}, "values": {"sites": {"Au": {"isomer_shift_mm_per_s": null, "quadrupole_splitting_mm_per_s": 2.26, "Vzz_1e21_V_per_m2": 20.3, "asymmetry": 0.58, "Vzz_axis": "at 81° to its shortest bond (to Te)"}}}, "ground_state": {"method": "r²SCAN+rVV10", "program": "dft", "energy_above_hull_meV_per_atom": 61, "magnetic_order": "none"}, "notes_on_the_results": {"notes": ["The parameters are for atoms at rest. Velocities are for the γ ray of 77.3 keV. The splitting has the sign of eQVzz, for the ground level's tabulated quadrupole moment Q of +547 mb (Stone, IAEA, INDC(NDS)-0833, 2021).", "At Au the isomer shift comes out as +0.95 mm/s.", "By Löwdin's projections in the DFT code, Au's d orbitals hold 9.73 electrons, and dxy + dx²−y² − (dxz + dyz)/2 − dz² is −0.02, with z along the axis of Vzz. These counts move charge from anions to cations, so they compare only between sites with like neighbours, and to about 0.03 electron. A positive imbalance makes Vzz more positive, but uneven p orbitals, which aren't counted, often outweigh it.", "The isomer shift is against a source in Pt, from the density at the nucleus by a straight line that is fitted to the measured shifts of 12 sites. It misses those by nearly a fifth of their range, so the shift isn't given as a value.", "The remaining notes are on the crystal's structure and ground state.", "The crystal's relaxation moved far from the starting structure.", "The ground state's band edges weren't searched for again with spin–orbit coupling, so its gap with that may be too wide."]}, "run_times": {"this_property": ["r²SCAN+rVV10 single point with electric field gradients (24 atoms, 60 k-points): 72 s on 4 vCPUs (Intel Xeon).", "r²SCAN+rVV10 single point (24 atoms, 60 k-points): 47 s on 16 vCPUs (Intel Xeon).", "Together these used 17 vCPU-minutes."]}}